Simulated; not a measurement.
{"material": "amorphous Ta₀.₈Nd₀.₂O₂.₃ on GaN", "family": "amorphous insulators on GaN and silicon carbide", "design": {"channel": "GaN", "host": "Ta", "guest": "Nd", "share": 0.2, "nitrogen": 0}, "what": "one periodic stack of amorphous Ta₀.₈Nd₀.₂O₂.₃ and GaN(0001), with two interfaces", "formula": "Ga120Nd6Ta24H18N120O78", "method": "Quenched from the melt with the learned potential PET-MAD, and partly relaxed in r²SCAN (our DFT code) with the channel's inner planes held. The barriers use this stack's line-up, HSE06 edges for the channel, and dielectric-dependent PBE0 edges for the vibrating glass. The channel is two mirrored halves, whose backs are capped with hydrogen and face each other across a gap.", "check_against_measurements": {"summary": "Barriers for holes were compared with 18 photoemission values from three groups, mostly of simple oxides on GaN. A change of insulator within one group's values was 0.63 eV off, against 1.03 eV for predicting no change, but among the metal oxides alone it was hardly better than predicting no change. Barriers for electrons failed the same check (1.6 eV off, no better than no change), and oxynitrides, the interface's own dipole and the other properties are unchecked.", "properties": {"barrier for holes": {"bar": "missed, with an error in a change of 0.63 eV, where 0.5 was allowed and predicting no change gives 1.03", "least_change_taken_as_resolved": "0.65 eV"}}, "failed": {"barrier for electrons": "an error in a change of 1.63 eV, against a bar of 0.50 and 1.60 for predicting no change"}}, "known_limit": "Against 12 measured cases on GaN and SiC, ten of this method's conduction edges were within about 0.8 eV, as often high as low. MgO's was about 3 eV too low, and that of an oxide of Al and Ti 1.5 eV too high. So a change in the barrier for electrons between insulators was no better than predicting none. Where our DFT code holds a lanthanide's 4f shell in the core, it uses pslibrary's PAW files with an added f projector. That projector was set by agreement with VASP, so a repeat in VASP isn't wholly independent.", "caveats": ["The learned potential treated Nd as La. DFT has Nd with its 4f shell in the core, so the edges leave out any 4f levels.", "By our own rule, a cell is partly crystallised if its cations' strongest Bragg peak is over half a perfect crystal's. Glassy ones have 0.15 to 0.4 of it, and some lie between.", "The hybrid's gaps of these glasses can miss those of real films by about 2 eV either way. Silica's is 9.9 eV against a measured 8.9 (Afanas'ev and Stesmans, 2000), and MgO's barriers on GaN are 2.3 eV for holes and 0.1 for electrons, against a measured 1.2 and 2.8 (Supardan and colleagues, 2019)."], "against_photoemission": "This very pair wasn't compared. In the check's Ta₂O₅ on GaN, the insulator's conduction edge over the channel's valence edge is 0.78 eV above one group's measured value, and the barrier for holes is 0.44 eV above one group's measured value. This design may miss by another amount.", "quench_ps": 13.8, "partly_crystallised": false, "strongest_bragg_peak_of_the_cations": 0.311, "barriers_ev": {"electrons": 2.154, "holes": 0.33}, "r2scan_gap_at_one_k_point_ev": 1.884, "largest_force_left_ev_angstrom": 0.172, "structure_from_learned_potential": {"lattice_angstrom": [[9.567, 5.524, 0.0], [-9.567, 5.524, 0.0], [0.0, 0.0, 45.967]], "sites_fractional": [["Ga", 0.0027, 0.4995, 0.6121], ["Ga", 0.1692, 0.8384, 0.6117], ["Ga", 0.0005, 0.001, 0.6089], ["Ga", 0.1654, 0.3331, 0.6068], ["Ga", 0.3341, 0.6689, 0.6109], ["Ga", 0.3272, 0.1673, 0.6086], ["Ga", 0.4934, 0.4966, 0.6132], ["Ga", 0.668, 0.8306, 0.6092], ["Ga", 0.5017, 0.0027, 0.6088], ["Ga", 0.6678, 0.3353, 0.6032], ["Ga", 0.834, 0.6702, 0.6105], ["Ga", 0.8385, 0.1689, 0.6109], ["N", 0.1667, 0.6696, 0.5983], ["N", 0.3357, 0.0035, 0.5964], ["N", 0.163, 0.1661, 0.5937], ["N", 0.3342, 0.5037, 0.5964], ["N", 0.502, 0.8347, 0.5962], ["N", 0.4992, 0.3339, 0.5969], ["N", 0.6609, 0.6603, 0.597], ["N", 0.8319, 0.9996, 0.5965], ["N", 0.6707, 0.1692, 0.5965], ["N", 0.8366, 0.5027, 0.5975], ["N", 0.002, 0.8333, 0.596], ["N", 0.9988, 0.3355, 0.5952], ["Ga", 0.1669, 0.6673, 0.5547], ["Ga", 0.333, 0.9998, 0.5538], ["Ga", 0.1656, 0.1662, 0.5524], ["Ga", 0.3342, 0.5013, 0.5539], ["Ga", 0.5002, 0.8328, 0.5537], ["Ga", 0.4982, 0.3339, 0.5533], ["Ga", 0.6653, 0.6652, 0.5542], ["Ga", 0.8334, 0.0001, 0.5538], ["Ga", 0.6676, 0.1654, 0.5531], ["Ga", 0.8363, 0.5025, 0.5536], ["Ga", 0.0009, 0.8335, 0.5539], ["Ga", 0.9996, 0.3338, 0.5535], ["N", 0.0, 0.5, 0.54], ["N", 0.1667, 0.8333, 0.54], ["N", 0.0, 0.0, 0.54], ["N", 0.1667, 0.3333, 0.54], ["N", 0.3333, 0.6667, 0.54], ["N", 0.3333, 0.1667, 0.54], ["N", 0.5, 0.5, 0.54], ["N", 0.6667, 0.8333, 0.54], ["N", 0.5, 0.0, 0.54], ["N", 0.6667, 0.3333, 0.54], ["N", 0.8333, 0.6667, 0.54], ["N", 0.8333, 0.1667, 0.54], ["Ga", 0.0, 0.5, 0.4974], ["Ga", 0.1667, 0.8333, 0.4974], ["Ga", 0.0, 0.0, 0.4974], ["Ga", 0.1667, 0.3333, 0.4974], ["Ga", 0.3333, 0.6667, 0.4974], ["Ga", 0.3333, 0.1667, 0.4974], ["Ga", 0.5, 0.5, 0.4974], ["Ga", 0.6667, 0.8333, 0.4974], ["Ga", 0.5, 0.0, 0.4974], ["Ga", 0.6667, 0.3333, 0.4974], ["Ga", 0.8333, 0.6667, 0.4974], ["Ga", 0.8333, 0.1667, 0.4974], ["N", 0.1667, 0.6667, 0.4835], ["N", 0.3333, 1.0, 0.4835], ["N", 0.1667, 0.1667, 0.4835], ["N", 0.3333, 0.5, 0.4835], ["N", 0.5, 0.8333, 0.4835], ["N", 0.5, 0.3333, 0.4835], ["N", 0.6667, 0.6667, 0.4835], ["N", 0.8333, 1.0, 0.4835], ["N", 0.6667, 0.1667, 0.4835], ["N", 0.8333, 0.5, 0.4835], ["N", 0.0, 0.8333, 0.4835], ["N", 1.0, 0.3333, 0.4835], ["Ga", 0.1667, 0.6667, 0.4409], ["Ga", 0.3333, 1.0, 0.4409], ["Ga", 0.1667, 0.1667, 0.4409], ["Ga", 0.3333, 0.5, 0.4409], ["Ga", 0.5, 0.8333, 0.4409], ["Ga", 0.5, 0.3333, 0.4409], ["Ga", 0.6667, 0.6667, 0.4409], ["Ga", 0.8333, 1.0, 0.4409], ["Ga", 0.6667, 0.1667, 0.4409], ["Ga", 0.8333, 0.5, 0.4409], ["Ga", 0.0, 0.8333, 0.4409], ["Ga", 1.0, 0.3333, 0.4409], ["N", 0.0, 0.5, 0.427], ["N", 0.1667, 0.8333, 0.427], ["N", 0.0, 0.0, 0.427], ["N", 0.1667, 0.3333, 0.427], ["N", 0.3333, 0.6667, 0.427], ["N", 0.3333, 0.1667, 0.427], ["N", 0.5, 0.5, 0.427], ["N", 0.6667, 0.8333, 0.427], ["N", 0.5, 0.0, 0.427], ["N", 0.6667, 0.3333, 0.427], ["N", 0.8333, 0.6667, 0.427], ["N", 0.8333, 0.1667, 0.427], ["Ga", 0.0, 0.5, 0.3844], ["Ga", 0.1667, 0.8333, 0.3844], ["Ga", 0.0, 0.0, 0.3844], ["Ga", 0.1667, 0.3333, 0.3844], ["Ga", 0.3333, 0.6667, 0.3844], ["Ga", 0.3333, 0.1667, 0.3844], ["Ga", 0.5, 0.5, 0.3844], ["Ga", 0.6667, 0.8333, 0.3844], ["Ga", 0.5, 0.0, 0.3844], ["Ga", 0.6667, 0.3333, 0.3844], ["Ga", 0.8333, 0.6667, 0.3844], ["Ga", 0.8333, 0.1667, 0.3844], ["N", 0.1667, 0.6667, 0.3705], ["N", 0.3333, 1.0, 0.3705], ["N", 0.1667, 0.1667, 0.3705], ["N", 0.3333, 0.5, 0.3705], ["N", 0.5, 0.8333, 0.3705], ["N", 0.5, 0.3333, 0.3705], ["N", 0.6667, 0.6667, 0.3705], ["N", 0.8333, 1.0, 0.3705], ["N", 0.6667, 0.1667, 0.3705], ["N", 0.8333, 0.5, 0.3705], ["N", 0.0, 0.8333, 0.3705], ["N", 1.0, 0.3333, 0.3705], ["H", 0.3333, 1.0, 0.3483], ["H", 0.1667, 0.1667, 0.3483], ["H", 0.3333, 0.5, 0.3483], ["H", 0.5, 0.8333, 0.3483], ["H", 0.6667, 0.6667, 0.3483], ["H", 0.6667, 0.1667, 0.3483], ["H", 0.8333, 0.5, 0.3483], ["H", 0.0, 0.8333, 0.3483], ["H", 1.0, 0.3333, 0.3483], ["Ga", 0.9973, 0.4994, 0.0012], ["Ga", 0.1636, 0.8316, 0.0005], ["Ga", 0.9971, 0.0029, 0.9985], ["Ga", 0.1648, 0.332, 0.999], ["Ga", 0.3287, 0.6669, 0.0016], ["Ga", 0.327, 0.161, 0.9998], ["Ga", 0.5039, 0.5021, 0.9982], ["Ga", 0.6596, 0.835, 0.9998], ["Ga", 0.4996, 0.0031, 0.0027], ["Ga", 0.6654, 0.3319, 0.0031], ["Ga", 0.8342, 0.6682, 0.0005], ["Ga", 0.8299, 0.1685, 0.0016], ["N", 0.1631, 0.6658, 0.0149], ["N", 0.3297, 0.9975, 0.0146], ["N", 0.1638, 0.1661, 0.0138], ["N", 0.3345, 0.4999, 0.0119], ["N", 0.4961, 0.8326, 0.0152], ["N", 0.4943, 0.331, 0.0131], ["N", 0.6665, 0.6704, 0.0131], ["N", 0.8284, 0.999, 0.0135], ["N", 0.6659, 0.1675, 0.0158], ["N", 0.8316, 0.5012, 0.015], ["N", 0.9985, 0.8373, 0.0136], ["N", 0.0, 0.3348, 0.0142], ["Ga", 0.1663, 0.6669, 0.057], ["Ga", 0.3325, 0.9996, 0.0568], ["Ga", 0.166, 0.1663, 0.0561], ["Ga", 0.3337, 0.4995, 0.0557], ["Ga", 0.5001, 0.8332, 0.0571], ["Ga", 0.4984, 0.3329, 0.0562], ["Ga", 0.6667, 0.6673, 0.056], ["Ga", 0.8329, 0.9994, 0.0562], ["Ga", 0.667, 0.1667, 0.0576], ["Ga", 0.8338, 0.5007, 0.0571], ["Ga", 0.9999, 0.8344, 0.0562], ["Ga", 0.0006, 0.3338, 0.0565], ["N", 0.0, 0.5, 0.0704], ["N", 0.1667, 0.8333, 0.0704], ["N", 0.0, 0.0, 0.0704], ["N", 0.1667, 0.3333, 0.0704], ["N", 0.3333, 0.6667, 0.0704], ["N", 0.3333, 0.1667, 0.0704], ["N", 0.5, 0.5, 0.0704], ["N", 0.6667, 0.8333, 0.0704], ["N", 0.5, 0.0, 0.0704], ["N", 0.6667, 0.3333, 0.0704], ["N", 0.8333, 0.6667, 0.0704], ["N", 0.8333, 0.1667, 0.0704], ["Ga", 0.0, 0.5, 0.113], ["Ga", 0.1667, 0.8333, 0.113], ["Ga", 0.0, 0.0, 0.113], ["Ga", 0.1667, 0.3333, 0.113], ["Ga", 0.3333, 0.6667, 0.113], ["Ga", 0.3333, 0.1667, 0.113], ["Ga", 0.5, 0.5, 0.113], ["Ga", 0.6667, 0.8333, 0.113], ["Ga", 0.5, 0.0, 0.113], ["Ga", 0.6667, 0.3333, 0.113], ["Ga", 0.8333, 0.6667, 0.113], ["Ga", 0.8333, 0.1667, 0.113], ["N", 0.1667, 0.6667, 0.1269], ["N", 0.3333, 1.0, 0.1269], ["N", 0.1667, 0.1667, 0.1269], ["N", 0.3333, 0.5, 0.1269], ["N", 0.5, 0.8333, 0.1269], ["N", 0.5, 0.3333, 0.1269], ["N", 0.6667, 0.6667, 0.1269], ["N", 0.8333, 1.0, 0.1269], ["N", 0.6667, 0.1667, 0.1269], ["N", 0.8333, 0.5, 0.1269], ["N", 0.0, 0.8333, 0.1269], ["N", 1.0, 0.3333, 0.1269], ["Ga", 0.1667, 0.6667, 0.1695], ["Ga", 0.3333, 1.0, 0.1695], ["Ga", 0.1667, 0.1667, 0.1695], ["Ga", 0.3333, 0.5, 0.1695], ["Ga", 0.5, 0.8333, 0.1695], ["Ga", 0.5, 0.3333, 0.1695], ["Ga", 0.6667, 0.6667, 0.1695], ["Ga", 0.8333, 1.0, 0.1695], ["Ga", 0.6667, 0.1667, 0.1695], ["Ga", 0.8333, 0.5, 0.1695], ["Ga", 0.0, 0.8333, 0.1695], ["Ga", 1.0, 0.3333, 0.1695], ["N", 0.0, 0.5, 0.1834], ["N", 0.1667, 0.8333, 0.1834], ["N", 0.0, 0.0, 0.1834], ["N", 0.1667, 0.3333, 0.1834], ["N", 0.3333, 0.6667, 0.1834], ["N", 0.3333, 0.1667, 0.1834], ["N", 0.5, 0.5, 0.1834], ["N", 0.6667, 0.8333, 0.1834], ["N", 0.5, 0.0, 0.1834], ["N", 0.6667, 0.3333, 0.1834], ["N", 0.8333, 0.6667, 0.1834], ["N", 0.8333, 0.1667, 0.1834], ["Ga", 0.0, 0.5, 0.226], ["Ga", 0.1667, 0.8333, 0.226], ["Ga", 0.0, 0.0, 0.226], ["Ga", 0.1667, 0.3333, 0.226], ["Ga", 0.3333, 0.6667, 0.226], ["Ga", 0.3333, 0.1667, 0.226], ["Ga", 0.5, 0.5, 0.226], ["Ga", 0.6667, 0.8333, 0.226], ["Ga", 0.5, 0.0, 0.226], ["Ga", 0.6667, 0.3333, 0.226], ["Ga", 0.8333, 0.6667, 0.226], ["Ga", 0.8333, 0.1667, 0.226], ["N", 0.1667, 0.6667, 0.2399], ["N", 0.3333, 1.0, 0.2399], ["N", 0.1667, 0.1667, 0.2399], ["N", 0.3333, 0.5, 0.2399], ["N", 0.5, 0.8333, 0.2399], ["N", 0.5, 0.3333, 0.2399], ["N", 0.6667, 0.6667, 0.2399], ["N", 0.8333, 1.0, 0.2399], ["N", 0.6667, 0.1667, 0.2399], ["N", 0.8333, 0.5, 0.2399], ["N", 0.0, 0.8333, 0.2399], ["N", 1.0, 0.3333, 0.2399], ["H", 0.3333, 1.0, 0.2621], ["H", 0.1667, 0.1667, 0.2621], ["H", 0.3333, 0.5, 0.2621], ["H", 0.5, 0.8333, 0.2621], ["H", 0.6667, 0.6667, 0.2621], ["H", 0.6667, 0.1667, 0.2621], ["H", 0.8333, 0.5, 0.2621], ["H", 0.0, 0.8333, 0.2621], ["H", 1.0, 0.3333, 0.2621], ["O", 0.5773, 0.5086, 0.7599], ["O", 0.7641, 0.7689, 0.8277], ["Ta", 0.0111, 0.3319, 0.6724], ["O", 0.5561, 0.517, 0.9587], ["Ta", 0.9281, 0.4571, 0.745], ["O", 0.9477, 0.3231, 0.849], ["O", 0.1387, 0.8161, 0.9603], ["O", 0.076, 0.1875, 0.6925], ["O", 0.2128, 0.4489, 0.6921], ["O", 0.3461, 0.9227, 0.9201], ["O", 0.2558, 0.1162, 0.8978], ["Ta", 0.4107, 0.6982, 0.8129], ["O", 0.69, 0.1041, 0.8677], ["O", 0.8223, 0.7745, 0.7715], ["Ta", 0.4672, 0.8465, 0.942], ["O", 0.04, 0.8523, 0.9161], ["O", 0.9208, 0.2885, 0.7099], ["O", 0.3767, 0.9825, 0.8164], ["O", 0.6653, 0.8231, 0.6512], ["Ta", 0.9211, 0.1002, 0.7219], ["O", 0.4887, 0.1681, 0.858], ["O", 0.6087, 0.2099, 0.8053], ["Ta", 0.4025, 0.8435, 0.7449], ["O", 0.3343, 0.7617, 0.7836], ["O", 0.2293, 0.5069, 0.8063], ["O", 0.1966, 0.8862, 0.6513], ["Ta", 0.8109, 0.7956, 0.6786], ["O", 0.8903, 0.3304, 0.7839], ["O", 0.2808, 0.1705, 0.6468], ["Ta", 0.7073, 0.1819, 0.7742], ["O", 0.822, 0.6821, 0.6492], ["Nd", 0.8822, 0.9949, 0.7971], ["Ta", 0.4283, 0.2772, 0.8741], ["Ta", 0.2821, 0.7615, 0.8815], ["O", 0.8004, 0.0911, 0.7537], ["O", 0.1276, 0.6527, 0.9063], ["Ta", 0.6545, 0.6389, 0.7889], ["O", 0.0893, 0.9569, 0.8139], ["Ta", 0.272, 0.0517, 0.8], ["O", 0.8008, 0.9576, 0.698], ["Ta", 0.2289, 0.9926, 0.9293], ["O", 0.7055, 0.6709, 0.7038], ["Ta", 0.1518, 0.0021, 0.6721], ["O", 0.994, 0.2914, 0.9054], ["O", 0.8419, 0.6593, 0.9602], ["Nd", 0.4608, 0.2878, 0.7453], ["O", 0.7928, 0.7472, 0.8828], ["O", 0.8669, 0.1888, 0.6503], ["O", 0.1409, 0.3066, 0.9595], ["O", 0.0082, 0.4772, 0.6518], ["Ta", 0.0016, 0.6509, 0.9357], ["Nd", 0.7975, 0.8184, 0.9285], ["O", 0.0954, 0.2178, 0.8046], ["O", 0.2859, 0.1462, 0.698], ["Ta", 0.2812, 0.4828, 0.7329], ["O", 0.4667, 0.5531, 0.8165], ["O", 0.981, 0.5957, 0.7739], ["O", 0.4932, 0.8589, 0.8393], ["O", 0.7068, 0.0583, 0.8087], ["O", 0.8236, 0.5353, 0.9151], ["O", 0.5244, 0.034, 0.7558], ["Ta", 0.2946, 0.3223, 0.676], ["O", 0.582, 0.4594, 0.867], ["O", 0.9759, 0.0154, 0.9585], ["O", 0.6238, 0.8333, 0.9584], ["O", 0.5137, 0.0079, 0.9631], ["O", 0.6747, 0.3323, 0.9631], ["Ta", 0.7488, 0.6173, 0.85], ["O", 0.365, 0.7053, 0.6509], ["O", 0.0026, 0.5245, 0.9613], ["O", 0.004, 0.0347, 0.7467], ["O", 0.1132, 0.4712, 0.7439], ["Nd", 0.0304, 0.9106, 0.8642], ["O", 0.2546, 0.6494, 0.8493], ["O", 0.3039, 0.2972, 0.8486], ["O", 0.0008, 0.9863, 0.6487], ["Nd", 0.017, 0.5121, 0.8203], ["O", 0.3925, 0.4058, 0.7116], ["Ta", 0.9759, 0.1838, 0.9392], ["O", 0.9335, 0.58, 0.7187], ["O", 0.4433, 0.4463, 0.6517], ["O", 0.8376, 0.1814, 0.9615], ["O", 0.93, 0.6461, 0.8501], ["O", 0.7046, 0.5255, 0.8121], ["Ta", 0.5199, 0.8537, 0.6675], ["O", 0.3304, 0.6978, 0.9616], ["O", 0.2314, 0.8813, 0.867], ["O", 0.4075, 0.6666, 0.7381], ["Ta", 0.5677, 0.0606, 0.8339], ["O", 0.7167, 0.3196, 0.7458], ["O", 0.2936, 0.3748, 0.7638], ["Ta", 0.2721, 0.3568, 0.8081], ["O", 0.1577, 0.3278, 0.6464], ["O", 0.2446, 0.817, 0.7291], ["Nd", 0.0192, 0.7985, 0.7455], ["O", 0.9375, 0.0611, 0.8513], ["O", 0.2536, 0.0158, 0.7616], ["Ta", 0.8848, 0.1696, 0.8726], ["O", 0.293, 0.1124, 0.9608], ["O", 0.5318, 0.006, 0.6486], ["O", 0.8731, 0.0355, 0.9087], ["O", 0.5094, 0.3188, 0.9142], ["O", 0.4538, 0.7887, 0.902], ["O", 0.5036, 0.8788, 0.706], ["Ta", 0.6527, 0.4445, 0.9378], ["O", 0.5765, 0.772, 0.7891], ["O", 0.3733, 0.2488, 0.797], ["O", 0.0006, 0.8695, 0.6967]]}, "structure_after_r2scan": {"lattice_angstrom": [[9.567, 5.524, 0.0], [-9.567, 5.524, 0.0], [0.0, 0.0, 45.967]], "sites_fractional": [["Ga", 0.0034, 0.4981, 0.6129], ["Ga", 0.1689, 0.8378, 0.6129], ["Ga", 0.001, 0.9999, 0.6097], ["Ga", 0.166, 0.3322, 0.6074], ["Ga", 0.3368, 0.6698, 0.6121], ["Ga", 0.327, 0.1656, 0.6096], ["Ga", 0.4936, 0.4953, 0.6138], ["Ga", 0.669, 0.8298, 0.6097], ["Ga", 0.5033, 0.0016, 0.6098], ["Ga", 0.6684, 0.3345, 0.6039], ["Ga", 0.8343, 0.6691, 0.6109], ["Ga", 0.839, 0.1672, 0.611], ["N", 0.1683, 0.6693, 0.599], ["N", 0.3366, 0.0023, 0.597], ["N", 0.1635, 0.1651, 0.5941], ["N", 0.3348, 0.5037, 0.5969], ["N", 0.5033, 0.8345, 0.5962], ["N", 0.4991, 0.3324, 0.5971], ["N", 0.6613, 0.6592, 0.5971], ["N", 0.8329, 0.9983, 0.5964], ["N", 0.6711, 0.1684, 0.5966], ["N", 0.8375, 0.5017, 0.5976], ["N", 0.0026, 0.8325, 0.5962], ["N", 0.9997, 0.3349, 0.5953], ["Ga", 0.1672, 0.6674, 0.5554], ["Ga", 0.3331, 0.9997, 0.5544], ["Ga", 0.1654, 0.166, 0.5529], ["Ga", 0.3342, 0.5015, 0.5544], ["Ga", 0.5002, 0.8327, 0.5541], ["Ga", 0.4981, 0.3337, 0.5537], ["Ga", 0.6653, 0.6652, 0.5546], ["Ga", 0.8336, 0.9998, 0.5541], ["Ga", 0.6675, 0.1653, 0.5534], ["Ga", 0.8364, 0.5024, 0.5539], ["Ga", 0.0011, 0.8336, 0.5543], ["Ga", 0.9998, 0.3338, 0.5537], ["N", 0.0, 0.5, 0.54], ["N", 0.1667, 0.8333, 0.54], ["N", 0.0, 0.0, 0.54], ["N", 0.1667, 0.3333, 0.54], ["N", 0.3333, 0.6667, 0.54], ["N", 0.3333, 0.1667, 0.54], ["N", 0.5, 0.5, 0.54], ["N", 0.6667, 0.8333, 0.54], ["N", 0.5, 0.0, 0.54], ["N", 0.6667, 0.3333, 0.54], ["N", 0.8333, 0.6667, 0.54], ["N", 0.8333, 0.1667, 0.54], ["Ga", 0.0, 0.5, 0.4974], ["Ga", 0.1667, 0.8333, 0.4974], ["Ga", 0.0, 0.0, 0.4974], ["Ga", 0.1667, 0.3333, 0.4974], ["Ga", 0.3333, 0.6667, 0.4974], ["Ga", 0.3333, 0.1667, 0.4974], ["Ga", 0.5, 0.5, 0.4974], ["Ga", 0.6667, 0.8333, 0.4974], ["Ga", 0.5, 0.0, 0.4974], ["Ga", 0.6667, 0.3333, 0.4974], ["Ga", 0.8333, 0.6667, 0.4974], ["Ga", 0.8333, 0.1667, 0.4974], ["N", 0.1667, 0.6667, 0.4835], ["N", 0.3333, 1.0, 0.4835], ["N", 0.1667, 0.1667, 0.4835], ["N", 0.3333, 0.5, 0.4835], ["N", 0.5, 0.8333, 0.4835], ["N", 0.5, 0.3333, 0.4835], ["N", 0.6667, 0.6667, 0.4835], ["N", 0.8333, 1.0, 0.4835], ["N", 0.6667, 0.1667, 0.4835], ["N", 0.8333, 0.5, 0.4835], ["N", 0.0, 0.8333, 0.4835], ["N", 1.0, 0.3333, 0.4835], ["Ga", 0.1667, 0.6667, 0.4409], ["Ga", 0.3333, 1.0, 0.4409], ["Ga", 0.1667, 0.1667, 0.4409], ["Ga", 0.3333, 0.5, 0.4409], ["Ga", 0.5, 0.8333, 0.4409], ["Ga", 0.5, 0.3333, 0.4409], ["Ga", 0.6667, 0.6667, 0.4409], ["Ga", 0.8333, 1.0, 0.4409], ["Ga", 0.6667, 0.1667, 0.4409], ["Ga", 0.8333, 0.5, 0.4409], ["Ga", 0.0, 0.8333, 0.4409], ["Ga", 1.0, 0.3333, 0.4409], ["N", 0.0, 0.5, 0.427], ["N", 0.1667, 0.8333, 0.427], ["N", 0.0, 0.0, 0.427], ["N", 0.1667, 0.3333, 0.427], ["N", 0.3333, 0.6667, 0.427], ["N", 0.3333, 0.1667, 0.427], ["N", 0.5, 0.5, 0.427], ["N", 0.6667, 0.8333, 0.427], ["N", 0.5, 0.0, 0.427], ["N", 0.6667, 0.3333, 0.427], ["N", 0.8333, 0.6667, 0.427], ["N", 0.8333, 0.1667, 0.427], ["Ga", 0.0, 0.5, 0.3844], ["Ga", 0.1667, 0.8333, 0.3844], ["Ga", 0.0, 0.0, 0.3844], ["Ga", 0.1667, 0.3333, 0.3844], ["Ga", 0.3333, 0.6667, 0.3844], ["Ga", 0.3333, 0.1667, 0.3844], ["Ga", 0.5, 0.5, 0.3844], ["Ga", 0.6667, 0.8333, 0.3844], ["Ga", 0.5, 0.0, 0.3844], ["Ga", 0.6667, 0.3333, 0.3844], ["Ga", 0.8333, 0.6667, 0.3844], ["Ga", 0.8333, 0.1667, 0.3844], ["N", 0.1667, 0.6667, 0.3705], ["N", 0.3333, 1.0, 0.3705], ["N", 0.1667, 0.1667, 0.3705], ["N", 0.3333, 0.5, 0.3705], ["N", 0.5, 0.8333, 0.3705], ["N", 0.5, 0.3333, 0.3705], ["N", 0.6667, 0.6667, 0.3705], ["N", 0.8333, 1.0, 0.3705], ["N", 0.6667, 0.1667, 0.3705], ["N", 0.8333, 0.5, 0.3705], ["N", 0.0, 0.8333, 0.3705], ["N", 1.0, 0.3333, 0.3705], ["H", 0.3333, 1.0, 0.3483], ["H", 0.1667, 0.1667, 0.3483], ["H", 0.3333, 0.5, 0.3483], ["H", 0.5, 0.8333, 0.3483], ["H", 0.6667, 0.6667, 0.3483], ["H", 0.6667, 0.1667, 0.3483], ["H", 0.8333, 0.5, 0.3483], ["H", 0.0, 0.8333, 0.3483], ["H", 1.0, 0.3333, 0.3483], ["Ga", 0.9989, 0.5003, 0.0005], ["Ga", 0.165, 0.8314, 0.9998], ["Ga", 0.9985, 0.0022, 0.9984], ["Ga", 0.1657, 0.3316, 0.9985], ["Ga", 0.3306, 0.6672, 0.0011], ["Ga", 0.328, 0.1599, 0.9992], ["Ga", 0.5054, 0.5017, 0.9979], ["Ga", 0.6619, 0.8347, 0.999], ["Ga", 0.5008, 0.0022, 0.0021], ["Ga", 0.6667, 0.3317, 0.003], ["Ga", 0.8352, 0.6677, 0.9994], ["Ga", 0.8315, 0.1677, 0.0009], ["N", 0.1651, 0.6662, 0.0146], ["N", 0.3312, 0.997, 0.0144], ["N", 0.1653, 0.1661, 0.0135], ["N", 0.3354, 0.4995, 0.0117], ["N", 0.4986, 0.8324, 0.0149], ["N", 0.4954, 0.3302, 0.013], ["N", 0.6682, 0.6703, 0.0129], ["N", 0.83, 0.9987, 0.0134], ["N", 0.6675, 0.167, 0.0155], ["N", 0.8332, 0.5018, 0.0147], ["N", 0.9997, 0.8362, 0.0133], ["N", 0.001, 0.3348, 0.0138], ["Ga", 0.1665, 0.667, 0.0567], ["Ga", 0.3326, 0.9995, 0.0565], ["Ga", 0.1662, 0.1663, 0.0559], ["Ga", 0.3337, 0.4994, 0.0554], ["Ga", 0.5004, 0.8332, 0.0568], ["Ga", 0.4984, 0.3328, 0.056], ["Ga", 0.6671, 0.6676, 0.0557], ["Ga", 0.8329, 0.9993, 0.056], ["Ga", 0.6672, 0.1665, 0.0573], ["Ga", 0.8341, 0.5011, 0.0568], ["Ga", 0.9999, 0.8341, 0.0558], ["Ga", 0.0006, 0.3338, 0.0562], ["N", 0.0, 0.5, 0.0704], ["N", 0.1667, 0.8333, 0.0704], ["N", 0.0, 0.0, 0.0704], ["N", 0.1667, 0.3333, 0.0704], ["N", 0.3333, 0.6667, 0.0704], ["N", 0.3333, 0.1667, 0.0704], ["N", 0.5, 0.5, 0.0704], ["N", 0.6667, 0.8333, 0.0704], ["N", 0.5, 0.0, 0.0704], ["N", 0.6667, 0.3333, 0.0704], ["N", 0.8333, 0.6667, 0.0704], ["N", 0.8333, 0.1667, 0.0704], ["Ga", 0.0, 0.5, 0.113], ["Ga", 0.1667, 0.8333, 0.113], ["Ga", 0.0, 0.0, 0.113], ["Ga", 0.1667, 0.3333, 0.113], ["Ga", 0.3333, 0.6667, 0.113], ["Ga", 0.3333, 0.1667, 0.113], ["Ga", 0.5, 0.5, 0.113], ["Ga", 0.6667, 0.8333, 0.113], ["Ga", 0.5, 0.0, 0.113], ["Ga", 0.6667, 0.3333, 0.113], ["Ga", 0.8333, 0.6667, 0.113], ["Ga", 0.8333, 0.1667, 0.113], ["N", 0.1667, 0.6667, 0.1269], ["N", 0.3333, 1.0, 0.1269], ["N", 0.1667, 0.1667, 0.1269], ["N", 0.3333, 0.5, 0.1269], ["N", 0.5, 0.8333, 0.1269], ["N", 0.5, 0.3333, 0.1269], ["N", 0.6667, 0.6667, 0.1269], ["N", 0.8333, 1.0, 0.1269], ["N", 0.6667, 0.1667, 0.1269], ["N", 0.8333, 0.5, 0.1269], ["N", 0.0, 0.8333, 0.1269], ["N", 1.0, 0.3333, 0.1269], ["Ga", 0.1667, 0.6667, 0.1695], ["Ga", 0.3333, 1.0, 0.1695], ["Ga", 0.1667, 0.1667, 0.1695], ["Ga", 0.3333, 0.5, 0.1695], ["Ga", 0.5, 0.8333, 0.1695], ["Ga", 0.5, 0.3333, 0.1695], ["Ga", 0.6667, 0.6667, 0.1695], ["Ga", 0.8333, 1.0, 0.1695], ["Ga", 0.6667, 0.1667, 0.1695], ["Ga", 0.8333, 0.5, 0.1695], ["Ga", 0.0, 0.8333, 0.1695], ["Ga", 1.0, 0.3333, 0.1695], ["N", 0.0, 0.5, 0.1834], ["N", 0.1667, 0.8333, 0.1834], ["N", 0.0, 0.0, 0.1834], ["N", 0.1667, 0.3333, 0.1834], ["N", 0.3333, 0.6667, 0.1834], ["N", 0.3333, 0.1667, 0.1834], ["N", 0.5, 0.5, 0.1834], ["N", 0.6667, 0.8333, 0.1834], ["N", 0.5, 0.0, 0.1834], ["N", 0.6667, 0.3333, 0.1834], ["N", 0.8333, 0.6667, 0.1834], ["N", 0.8333, 0.1667, 0.1834], ["Ga", 0.0, 0.5, 0.226], ["Ga", 0.1667, 0.8333, 0.226], ["Ga", 0.0, 0.0, 0.226], ["Ga", 0.1667, 0.3333, 0.226], ["Ga", 0.3333, 0.6667, 0.226], ["Ga", 0.3333, 0.1667, 0.226], ["Ga", 0.5, 0.5, 0.226], ["Ga", 0.6667, 0.8333, 0.226], ["Ga", 0.5, 0.0, 0.226], ["Ga", 0.6667, 0.3333, 0.226], ["Ga", 0.8333, 0.6667, 0.226], ["Ga", 0.8333, 0.1667, 0.226], ["N", 0.1667, 0.6667, 0.2399], ["N", 0.3333, 1.0, 0.2399], ["N", 0.1667, 0.1667, 0.2399], ["N", 0.3333, 0.5, 0.2399], ["N", 0.5, 0.8333, 0.2399], ["N", 0.5, 0.3333, 0.2399], ["N", 0.6667, 0.6667, 0.2399], ["N", 0.8333, 1.0, 0.2399], ["N", 0.6667, 0.1667, 0.2399], ["N", 0.8333, 0.5, 0.2399], ["N", 0.0, 0.8333, 0.2399], ["N", 1.0, 0.3333, 0.2399], ["H", 0.3333, 1.0, 0.2621], ["H", 0.1667, 0.1667, 0.2621], ["H", 0.3333, 0.5, 0.2621], ["H", 0.5, 0.8333, 0.2621], ["H", 0.6667, 0.6667, 0.2621], ["H", 0.6667, 0.1667, 0.2621], ["H", 0.8333, 0.5, 0.2621], ["H", 0.0, 0.8333, 0.2621], ["H", 1.0, 0.3333, 0.2621], ["O", 0.5688, 0.5096, 0.7598], ["O", 0.7604, 0.7654, 0.8281], ["Ta", 0.0096, 0.3245, 0.6726], ["O", 0.5594, 0.5155, 0.959], ["Ta", 0.927, 0.4642, 0.7478], ["O", 0.9538, 0.3091, 0.8467], ["O", 0.1421, 0.8157, 0.9598], ["O", 0.0745, 0.1735, 0.6923], ["O", 0.2081, 0.4392, 0.6925], ["O", 0.3517, 0.9231, 0.9191], ["O", 0.2584, 0.1144, 0.898], ["Ta", 0.3965, 0.688, 0.8142], ["O", 0.6933, 0.0926, 0.8667], ["O", 0.8165, 0.7721, 0.7715], ["Ta", 0.4725, 0.8448, 0.9412], ["O", 0.0419, 0.845, 0.915], ["O", 0.9186, 0.2739, 0.7096], ["O", 0.3761, 0.0124, 0.816], ["O", 0.671, 0.8225, 0.651], ["Ta", 0.9162, 0.0901, 0.7223], ["O", 0.4988, 0.164, 0.8618], ["O", 0.6285, 0.2197, 0.8085], ["Ta", 0.4015, 0.8458, 0.7468], ["O", 0.3273, 0.759, 0.7855], ["O", 0.2234, 0.4919, 0.8068], ["O", 0.1917, 0.8836, 0.6522], ["Ta", 0.8091, 0.7886, 0.6792], ["O", 0.8976, 0.3274, 0.7845], ["O", 0.2781, 0.1659, 0.6474], ["Ta", 0.7128, 0.179, 0.7762], ["O", 0.8214, 0.6753, 0.6496], ["Nd", 0.8823, 0.9845, 0.7979], ["Ta", 0.4313, 0.2712, 0.8762], ["Ta", 0.2923, 0.7658, 0.879], ["O", 0.8023, 0.0856, 0.7548], ["O", 0.1401, 0.6558, 0.9058], ["Ta", 0.6494, 0.6362, 0.789], ["O", 0.0717, 0.9174, 0.8111], ["Ta", 0.2524, 0.0652, 0.8001], ["O", 0.7901, 0.9484, 0.6983], ["Ta", 0.2311, 0.9879, 0.9291], ["O", 0.6922, 0.6626, 0.7025], ["Ta", 0.1478, 0.9995, 0.6738], ["O", 0.9802, 0.2841, 0.9052], ["O", 0.8421, 0.6599, 0.9589], ["Nd", 0.4575, 0.2835, 0.7459], ["O", 0.7943, 0.7406, 0.883], ["O", 0.8664, 0.1819, 0.6501], ["O", 0.1438, 0.306, 0.9589], ["O", 0.0049, 0.4703, 0.6523], ["Ta", 0.0091, 0.6494, 0.9337], ["Nd", 0.809, 0.8218, 0.9282], ["O", 0.1347, 0.1735, 0.8051], ["O", 0.2898, 0.145, 0.6983], ["Ta", 0.2769, 0.4807, 0.7335], ["O", 0.4626, 0.546, 0.8186], ["O", 0.9811, 0.5983, 0.7771], ["O", 0.4636, 0.8505, 0.8413], ["O", 0.6921, 0.0392, 0.8082], ["O", 0.8306, 0.5304, 0.9147], ["O", 0.5245, 0.0361, 0.7576], ["Ta", 0.2946, 0.3189, 0.6769], ["O", 0.5849, 0.4549, 0.8684], ["O", 0.9801, 0.0117, 0.9583], ["O", 0.6321, 0.8327, 0.9573], ["O", 0.5156, 0.0046, 0.9627], ["O", 0.6823, 0.3342, 0.9632], ["Ta", 0.7444, 0.6101, 0.8498], ["O", 0.376, 0.7107, 0.6517], ["O", 0.0075, 0.5264, 0.9609], ["O", 0.9986, 0.0237, 0.7473], ["O", 0.1086, 0.4742, 0.7431], ["Nd", 0.0218, 0.8934, 0.8626], ["O", 0.2374, 0.6329, 0.8492], ["O", 0.3133, 0.2944, 0.8492], ["O", 0.9973, 0.9794, 0.6491], ["Nd", 0.0163, 0.5077, 0.8218], ["O", 0.3906, 0.4038, 0.7123], ["Ta", 0.9807, 0.1823, 0.9384], ["O", 0.9332, 0.5894, 0.7218], ["O", 0.4424, 0.443, 0.652], ["O", 0.839, 0.1713, 0.9608], ["O", 0.925, 0.6354, 0.8495], ["O", 0.6975, 0.5208, 0.8119], ["Ta", 0.5297, 0.8575, 0.6693], ["O", 0.3371, 0.6964, 0.9611], ["O", 0.2289, 0.8781, 0.8663], ["O", 0.4009, 0.6654, 0.7388], ["Ta", 0.5604, 0.0598, 0.8341], ["O", 0.7182, 0.3202, 0.7481], ["O", 0.2835, 0.3697, 0.7641], ["Ta", 0.2895, 0.3567, 0.8087], ["O", 0.1568, 0.3234, 0.6467], ["O", 0.2427, 0.825, 0.733], ["Nd", 0.023, 0.8053, 0.749], ["O", 0.9376, 0.0484, 0.8492], ["O", 0.2522, 0.0377, 0.7615], ["Ta", 0.8864, 0.1592, 0.8711], ["O", 0.2968, 0.109, 0.9605], ["O", 0.5387, 0.0057, 0.6492], ["O", 0.8992, 0.0348, 0.9068], ["O", 0.5121, 0.3181, 0.9158], ["O", 0.4584, 0.7873, 0.9015], ["O", 0.4957, 0.8813, 0.707], ["Ta", 0.6602, 0.4471, 0.9382], ["O", 0.5622, 0.7599, 0.7905], ["O", 0.3988, 0.2678, 0.796], ["O", 0.9975, 0.8649, 0.6985]]}, "definitions": "The barrier for holes is the channel's valence edge less the insulator's, and that for electrons is the insulator's conduction edge less the channel's. By our own rule, the glass's valence edge passes over one filled level for every 20 anions, which in oxides usually puts it 0.2 to 0.7 eV under the highest, and with nitrogen can put it further. Its conduction edge passes over up to as many empty levels that are spread over fewer than ten atoms.", "run_times": ["r²SCAN and HSE06 on the channel's crystal in our DFT code (4 atoms): 11 s on 16 vCPUs (Intel Xeon).", "melt, quench and vibrations of the glass with PET-MAD, 6 runs (99 atoms): 1,035 to 1,217 s each on 4 vCPUs (Intel Xeon).", "r²SCAN relaxation of the glass in our DFT code, 6 runs (99 atoms): 221 to 870 s each on 16 vCPUs (AMD EPYC, Intel Xeon).", "levels of the glass in our DFT code, once with HSE06 and twice with dielectric-dependent PBE0, 6 runs (99 atoms): 238 to 509 s each on 16 vCPUs (AMD EPYC, Intel Xeon).", "melt and quench of the insulator on the channel with PET-MAD, 10 runs (276 atoms): 773 to 1,729 s each on 16 vCPUs (AMD EPYC, Intel Xeon).", "r²SCAN relaxation of the stack in our DFT code, 10 runs (366 atoms): 447 to 1,585 s each on 16 vCPUs (AMD EPYC, Intel Xeon)."]}